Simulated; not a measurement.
{"title": "A matched pair for the selective deposition of Ru: Ru(tmm)(CO)₃, with HCOOH as the inhibitor, on TiN(100) and on Si₃N₄", "precursor": "Ru(tmm)(CO)₃ [tricarbonyl(trimethylenemethane)ruthenium]", "inhibitor": "HCOOH [formic acid]", "co-reactant": "H₂ [hydrogen]", "series": ["Selective deposition: Ru(tmm)(CO)₃ [tricarbonyl(trimethylenemethane)ruthenium], after each inhibitor, on two surfaces. The first is bare TiN(100), and the second is amorphous Si₃N₄ with 4.3 NH₂ and 4.3 NH per nm²"], "method": "Plane-wave PAW DFT, on periodic slabs. Learned potentials quenched any glass and proposed the poses and paths, and r²SCAN+rVV10 refined the lowest, so it gives the structures, bond lengths and charges. The other functionals' energies are single points on those structures, with hybrids only where the slab has a gap. A lower pose or path may exist, and only a few sorts of first reaction were searched. On a layer those were up to three sorts at what is left of the surface, and one attack on the inhibitor.", "known_errors": "Such calculations failed our test of whether they predict a measured selectivity. A kinetic rule, which we fixed beforehand, turned their energies into a call of growth on one surface, on the other, or with no selectivity. It was right for 22 of 50 published cases (44%), where always saying “no selectivity” is right for 25. Of the 25 selective cases it got 6 and had 3 backwards, and it called 9 of the other 25 selective. Where all the functionals agreed it was right for 19 of 38. On 24 further cases it got 11, as does that same guess. This tests the slabs, the energies and that rule together, and says nothing of any one energy's accuracy. The simpler comparisons of rates that are given here weren't tested themselves, and neither they nor the methods' agreement should be read as a forecast of whether or where a film grows. Each surface is one small, ideal patch, which is taken to stay as it is. A rate is that of the most reactive site that was found, however scarce, so a face with few such sites can seem as reactive as one with many. Steps, grain boundaries, dirt, later reactions, the precursor's decomposition in the gas and the growth of nuclei are left out, so a ratio of first steps' rates isn't a film's selectivity. This method's transition states missed our check against measurements: r²SCAN+rVV10 put 18 of 19, mostly of small molecules on silicon and metals, lower against the gas than experiments do, and was off by 0.38 eV on average (76% of their mean size, or 3.7 decades in a rate at 250 °C), and rev-vdW-DF2 by 0.30 eV (59%). A second check judged r²SCAN+rVV10's mean errors by pass marks that we fixed beforehand. Its measurements are mostly of small molecules, and its desorptions mostly of weakly bound ones, near 200 K. The 55 free-energy barriers to desorption from metals were 22% off, mostly too high, which passes, but is no better than guessing one value for all (rev-vdW-DF2 was 30% off, mostly too low, and misses). Without Au and Ag r²SCAN+rVV10's error is 32%, which would miss. The 31 on bare oxides and graphite were 18% off, which passes (rev-vdW-DF2 was 29% off, and misses). The 20 prefactors of desorption were 1.5 decades off, mostly too high, which only just passes, but is no better than guessing one value for all. The 16 free-energy barriers to a first reaction on metals were 26% off, mostly too low, which misses (rev-vdW-DF2 was 26% off, mostly too low, and misses). The 14 free-energy barriers to a layer's decomposition on metals were 51% off, mostly too high, which misses, and is no better than guessing one value for all (rev-vdW-DF2 was 50% off, and misses). The worst was four times too high, in a perfect layer that left its fragments no free site, and 3 more layers gave no value. The 10 chances that a precursor reacts at a collision were 4.2 decades off, too high in 8, which misses, and is no better than guessing one value for all (rev-vdW-DF2 was 4.0 decades off, too high in 8, and misses). About half of those references are our estimates from the dose that saturates a face, whereas the calculation is for its best site. The 12 chances that H₂ or CH₄ reacts at a collision with a metal were 1.6 decades off, too high in 12, which passes (rev-vdW-DF2 was 1.0 decades off, too high in 10, and passes). The 43 full layers' densities were 27% off, which misses. On metals the outcome was right for 42 of 43 molecules that react on heating, and 18 of 27 that leave whole, which misses. Another 5 of its slowest cases hadn't ended. No rate was checked for a precursor of Mo, Ru or Hf, on a native oxide, or for any precursor on a layer. The Si₃N₄ slab isn't in its lowest form. The values here count from the slab as it was prepared, unless they say otherwise.", "definitions": "Energies are electronic ones, in eV, with no zero-point term. A binding energy, a top and a reaction energy count from the surface and the molecule apart, and are negative where they lie lower. A reaction's top is its highest saddle, or what stands in for one, and its products may lie higher still. Its barrier is that top above the whole molecule's bound state, as it's given. No barrier was searched between that state and the gas or a path's start, so the desorption barrier is taken as the binding's size. A reaction's values are those of the site where its path was followed, and its product may lie lower at another. A table of the fastest reaction's rates takes each method's own fastest at each temperature. But on a layer each reaction's way in from the gas was followed too, and gives the top where it's the harder step. A layer's loss counts from the intact layer, with any co-reactant apart. It's that of one of the better-held molecules, so a weaker one may go sooner, and the last ones later. A method that has no value for it is given r²SCAN+rVV10's in the fates. Those and the uptakes are a freshly dosed layer's, before any co-reactant. A star marks what is bound to the surface, and ·H a molecule or ligand that has taken up a hydrogen.", "rates": {"about": "Rates are by transition-state theory, from each named method's energies on r²SCAN+rVV10's structures, with a value for each temperature. The spread is the range of the methods' logarithms. rev-vdW-DF2 and optB88-vdW are close kin, so their agreement shows little. Gases are ideal, with their translation, rigid rotation, symmetry number and spin. Calculated vibrations are r²SCAN+rVV10's harmonic ones, of the whole molecule and of the surface's light atoms that it engages. A small imaginary one counts as real, and any under 50 cm⁻¹ is raised to that. Vibrations from the clean face are r²SCAN+rVV10's harmonic ones for the same sort of state without the inhibitor, so they leave out any entropy that crowding takes. Estimated vibrations come from a rule of ours, which turns a gas's rigid motions into soft vibrations and is fitted to calculated ones, so their prefactors are only typical ones. On 919 calculated states, most of them outside that fit, it misses the free energy's thermal part by 12% on average (about 13-fold in a rate at 280 °C), and by far more with bulky ligands, so it's shifted to match a like calculated state where there is one. For a bulky precursor that is bonded or reacting on an insulator's layer, that shift instead comes from fits of ours to how tightly its structure is held, made on about 4,000 calculated states. With each face left out in turn, they miss those states' thermal part by 5% on average (about threefold in a rate at 250 °C). They're less sure in the most crowded states, and at a top that is no saddle. On a conductor's layer the same fits are used, and are less sure, since they were made on insulators. They're corrected there by half of their mean miss on the clean face, for that precursor or else for others. Every site is taken to cover 0.2 nm², to match the calculated one, to ignore its neighbours and to trap each molecule that strikes it while it's empty. Desorption follows from that by detailed balance. “At once” marks a constant over kT/h, about 10¹³ s⁻¹, where this theory fails and no spread is given. A reaction's rate is how fast an unreacted site is converted for good, if that were its only reaction. A product can fall back until its by-product leaves, or until a further step uses it up, which is assumed to take a second. Only the time that a site spends unreacted is counted, so a rate can exceed that step's. A layer's group that leaves as a molecule counts as lost only once it's in the gas. An H atom that splits off an arriving molecule on a metal is assumed not to return. The rate includes the wait for a molecule, so it can't exceed the collisions, and methods that all reach that limit may still differ on the barrier. Tunnelling, other conformers and a weakly bound molecule's free gliding are left out, so the spread isn't the whole error. These are single steps on an ideal face, and not rates of growth.", "celsius": [150, 250, 350], "pressures_Pa": {"precursor": 10, "inhibitor": 100, "co-reactant": 100}}, "surfaces": {"TiN(100)": {"is": "bare TiN(100)", "work_function_eV": {"r²SCAN+rVV10": 2.79}}, "Si₃N₄": {"is": "amorphous Si₃N₄ with 4.3 NH₂ and 4.3 NH per nm²", "note": "This is one patch of 1.2 nm² of one glass, whose sites differ from each other and from other patches'. Its top has tetrahedra that share an edge, which may be unusually reactive.", "slab's_band_edges_from_the_vacuum_eV": {"r²SCAN+rVV10": {"highest_filled": -4.53, "lowest_empty": -0.76}, "HSE06-D3(BJ)": {"highest_filled": -5.15, "lowest_empty": -0.75}}}}, "precursor_on_the_clean_surfaces": {"TiN(100)": {"cell": "1.16 nm², 104 atoms before the gas, 3×3 k-points and 540 eV", "whole_molecule": {"held_by": "2 bonds between its C and the face's Ti and 3 bonds between its O and the face's Ti", "shortest_distances_Å": {"its C to the face's Ti": 2.13, "its O to the face's Ti": 2.13}, "its_most_stretched_bond": "C–O, by 8%", "bader_charge_of_the_bound_molecule_e": -1.15, "binding_energy_eV": {"r²SCAN+rVV10": -1.53, "rev-vdW-DF2": -1.04, "optB88-vdW": -1.26, "spread": "0.49 eV (32%)"}, "vibrations": "calculated", "desorption": {"log10_prefactor_per_second_at_250_C": 19.3, "log10_rate_constant_per_second": {"r²SCAN+rVV10": [1.7, 5.1, 7.4], "rev-vdW-DF2": [7.6, 9.9, 11.4], "optB88-vdW": [5.0, 7.8, 9.6], "spread": [5.9, 4.8, 4.0]}}}, "fastest_reaction_by_r²SCAN+rVV10_at_250_C": {"equation": "Ru(tmm)(CO)₃ → Ru(tmm)(CO)₂* + CO*", "doubts": ["Some of these results are doubtful; see the notes after them."], "sort": "scission of its Ru–CO bond", "lengths_at_its_top_Å": {"Ru–C, parting": 2.74}, "bader_charge_of_the_gas's_atoms_at_its_end_e": -1.15, "reaction_energy_eV": {"r²SCAN+rVV10": -1.75, "rev-vdW-DF2": -1.32, "optB88-vdW": -1.57, "spread": "0.43 eV (25%)"}, "vibrations": "calculated", "log10_prefactor_per_second_at_250_C": 13.1, "notes_on_the_results": {"doubts": ["By r²SCAN+rVV10 at 250 °C its product mostly falls back, so its rate rests on the assumed further step, and would be higher if that is quicker, as when its parts move apart on the metal or one of them desorbs.", "Its reaction energy is that of a lower form of the product, to which no way was calculated."]}}, "other_reactions": [{"equation": "Ru(tmm)(CO)₃ → RuC₇H₆O₃*, with new covalent bonds", "r²SCAN+rVV10": {"reaction_energy_eV": -1.32}, "notes_on_the_results": {"doubts": ["At 250 °C its product mostly falls back."]}}, {"equation": "Ru(tmm)(CO)₃ → C₇H₅O₃Ru* + H*, by C–H scission, with the H going to the face's N", "r²SCAN+rVV10": {"reaction_energy_eV": 0.11}, "notes_on_the_results": {"doubts": ["At 250 °C its product mostly falls back."]}}]}, "Si₃N₄": {"cell": "1.16 nm², 105 atoms before the gas, 1×1 k-points and 540 eV", "whole_molecule": {"held_by": "no bond or hydrogen bond, going by distances", "shortest_distances_Å": {"its H to the face's N": 2.42}, "bader_charge_of_the_bound_molecule_e": -0.03, "binding_energy_eV": {"r²SCAN+rVV10": -0.68, "rev-vdW-DF2": -0.58, "optB88-vdW": -0.78, "HSE06-D3(BJ)": -0.76, "ωB97M-V": -0.72, "spread": "0.20 eV (29%)"}, "vibrations": "calculated", "desorption": {"log10_prefactor_per_second_at_250_C": 17.0, "log10_rate_constant_per_second": {"r²SCAN+rVV10": [10.3, 11.6, 12.4], "rev-vdW-DF2": [11.5, 12.6, "at once"], "optB88-vdW": [9.1, 10.6, 11.7], "HSE06-D3(BJ)": [9.3, 10.8, 11.8], "ωB97M-V": [9.8, 11.2, 12.1], "spread": [2.4, 2.0, null]}}}, "fastest_reaction_by_r²SCAN+rVV10_at_250_C": {"equation": "Ru(tmm)(CO)₃ → Ru(tmm)(CO)₂* + CO", "sort": "loss of its CO to the gas", "lengths_at_its_top_Å": {"Ru–C, parting": 2.59, "Ru–N, forming": 2.79}, "reaction_energy_with_the_by_product_in_the_gas_eV": {"r²SCAN+rVV10": 0.4, "rev-vdW-DF2": 0.5, "optB88-vdW": 0.27, "HSE06-D3(BJ)": 0.17, "ωB97M-V": 0.06, "spread": "0.44 eV (110%)"}, "desorption_barrier_of_the_by_product_eV": {"r²SCAN+rVV10": 0.23, "rev-vdW-DF2": 0.2, "optB88-vdW": 0.27, "HSE06-D3(BJ)": 0.23, "ωB97M-V": 0.22, "spread": "0.07 eV (30%)"}, "vibrations": "calculated", "log10_prefactor_per_second_at_250_C": 13.0}, "other_reactions": [{"equation": "N–H* + Ru(tmm)(CO)₃ → N–Ru(CO)₃(tmm·H)*", "doubts": ["Some of these results are doubtful; see the notes after them."], "r²SCAN+rVV10": {"reaction_energy_eV": -0.41}, "notes_on_the_results": {"doubts": ["At 250 °C its product mostly falls back.", "Its saddle is very loose, or another motion's.", "Its reaction energy is that of a lower form of the product, to which no way was calculated."]}}, {"equation": "Ru(tmm)(CO)₃ → RuC₇H₆O₃(NH₂)*, with what it took from the face in brackets", "r²SCAN+rVV10": {"reaction_energy_eV": -0.61}}]}}, "inhibitor_on_the_clean_surfaces": {"TiN(100)": {"cell": "1.16 nm², 104 atoms before the gas, 3×3 k-points and 540 eV", "whole_molecule": {"held_by": "1 bond between its O and the face's Ti and 1 hydrogen bond between its H and the face's N", "shortest_distances_Å": {"its O to the face's Ti": 2.18, "its H to the face's N": 1.5}, "its_most_stretched_bond": "O–H, by 12%", "bader_charge_of_the_bound_molecule_e": -0.13, "binding_energy_eV": {"r²SCAN+rVV10": -1.17, "rev-vdW-DF2": -1.0, "optB88-vdW": -1.07, "spread": "0.17 eV (15%)"}, "vibrations": "calculated", "desorption": {"log10_prefactor_per_second_at_250_C": 17.1, "log10_rate_constant_per_second": {"r²SCAN+rVV10": [3.4, 6.1, 7.8], "rev-vdW-DF2": [5.4, 7.7, 9.2], "optB88-vdW": [4.7, 7.1, 8.7], "spread": [2.0, 1.6, 1.4]}}}, "fastest_reaction_by_r²SCAN+rVV10_at_250_C": {"equation": "HCOOH → O₂CH* + H*, by O–H scission, with the H going to the face's N", "sort": "scission of its O–H bond at the face's N", "lengths_at_its_top_Å": {"O–H, parting": 1.12, "H–N, forming": 1.43}, "bader_charge_of_the_gas's_atoms_at_its_end_e": -0.42, "vibrations": "calculated", "log10_prefactor_per_second_at_250_C": 12.7}, "other_reactions": [{"equation": "HCOOH → CHO₂* + H*, by C–H scission, on the face's metal atoms", "doubts": ["Some of these results are doubtful; see the notes after them."], "notes_on_the_results": {"doubts": ["Its top has no imaginary vibration among the atoms that were moved, so it's very flat, or needs more of the face to move.", "Its reaction energy is that of a lower form of the product, to which no way was calculated."]}}]}, "Si₃N₄": {"cell": "1.16 nm², 105 atoms before the gas, 1×1 k-points and 540 eV", "whole_molecule": {"held_by": "1 hydrogen bond between its H and the face's N and 1 hydrogen bond between its O and the face's H", "shortest_distances_Å": {"its H to the face's N": 1.51, "its O to the face's H": 1.86}, "its_most_stretched_bond": "O–H, by 10%", "bader_charge_of_the_bound_molecule_e": -0.11, "binding_energy_eV": {"r²SCAN+rVV10": -1.02, "rev-vdW-DF2": -0.95, "optB88-vdW": -1.01, "HSE06-D3(BJ)": -1.04, "ωB97M-V": -0.91, "spread": "0.13 eV (13%)"}, "vibrations": "calculated", "desorption": {"log10_prefactor_per_second_at_250_C": 17.5, "log10_rate_constant_per_second": {"r²SCAN+rVV10": [6.1, 8.3, 9.7], "rev-vdW-DF2": [7.0, 9.0, 10.4], "optB88-vdW": [6.2, 8.4, 9.8], "HSE06-D3(BJ)": [5.9, 8.1, 9.6], "ωB97M-V": [7.5, 9.4, 10.7], "spread": [1.6, 1.3, 1.1]}}}, "fastest_reaction_by_r²SCAN+rVV10_at_250_C": {"equation": "NH₂* + HCOOH → O₂CH* + NH₃", "sort": "condensation of its O–H with the face's N–H group", "lengths_at_its_top_Å": {"O–H, parting": 2.72, "H–N, forming": 1.01, "Si–O, forming": 1.72}, "reaction_energy_with_the_by_product_in_the_gas_eV": {"r²SCAN+rVV10": -0.45, "rev-vdW-DF2": -0.41, "optB88-vdW": -0.47, "HSE06-D3(BJ)": -0.42, "ωB97M-V": -0.44, "spread": "0.06 eV (13%)"}, "desorption_barrier_of_the_by_product_eV": {"r²SCAN+rVV10": 0.31, "rev-vdW-DF2": 0.27, "optB88-vdW": 0.32, "HSE06-D3(BJ)": 0.28, "ωB97M-V": 0.3, "spread": "0.05 eV (16%)"}, "vibrations": "calculated", "log10_prefactor_per_second_at_250_C": 13.5}, "other_reactions": [{"equation": "HCOOH → O₂CH* + H*, by O–H scission, opening one of the face's Si–N bonds", "doubts": ["Some of these results are doubtful; see the notes after them."], "notes_on_the_results": {"doubts": ["At 250 °C its product mostly falls back.", "Its saddle is very loose, or another motion's."]}}]}}, "inhibitor_layers": {"TiN(100)": {"form": "a layer of CHO₂ from HCOOH, held by O–Ti bonds (HCOOH → CHO₂* + ½ H₂)", "doubts": ["Some of these results are doubtful; see the notes after them."], "molecules_in_the_cell": 10, "molecules_per_nm2": 5.6, "height_Å": 3.7, "bonds_to_the_face": {"O–Ti": {"for_each_molecule": 2.0, "mean_Å": 2.06}}, "share_of_the_face_hidden_from_above": 0.81, "widest_opening_from_above_Å": 1.7, "widest_opening_with_one_missing_Å": 2.9, "energy_of_adding_the_first_eV": {"r²SCAN+rVV10": -2.55, "rev-vdW-DF2": -2.24, "optB88-vdW": -2.39, "spread": "0.31 eV (12%)"}, "loss_by_heat": {"equation": "CHO₂* → H* + CO₂", "doubts": ["Some of these results are doubtful; see the notes after them."], "note": "In r²SCAN+rVV10 its top is crossed far faster than this, and the rate is set by the escape of what leaves.", "reaction_energy_with_the_by_product_adsorbed_eV": {"r²SCAN+rVV10": 2.14, "rev-vdW-DF2": 2.05, "optB88-vdW": 2.04, "spread": "0.10 eV (5%)"}, "reaction_energy_with_the_by_product_in_the_gas_eV": {"r²SCAN+rVV10": 2.91, "rev-vdW-DF2": 2.7, "optB88-vdW": 2.79, "spread": "0.21 eV (7%)"}, "vibrations": "calculated", "log10_rate_per_molecule_per_second": {"r²SCAN+rVV10": [-15.4, -9.2, -5.0], "rev-vdW-DF2": [-12.8, -7.1, -3.2], "optB88-vdW": [-13.9, -8.0, -4.0], "spread": [2.6, 2.1, 1.8]}, "notes_on_the_results": {"doubts": ["A stretch of its way has no located saddle, and a higher one may lie there."]}}, "loss_by_H₂": {"equation": "CHO₂* + H₂ → HCOOH + H*", "doubts": ["Some of these results are doubtful; see the notes after them."], "note": "In r²SCAN+rVV10 its top is crossed far faster than this, and the rate is set by the escape of what leaves.", "reaction_energy_with_the_by_product_adsorbed_eV": {"r²SCAN+rVV10": 1.64, "rev-vdW-DF2": 1.64, "optB88-vdW": 1.67, "spread": "0.03 eV (2%)"}, "reaction_energy_with_the_by_product_in_the_gas_eV": {"r²SCAN+rVV10": 2.87, "rev-vdW-DF2": 2.7, "optB88-vdW": 2.84, "spread": "0.17 eV (6%)"}, "vibrations": "calculated", "log10_rate_per_molecule_per_second": {"r²SCAN+rVV10": [-25.9, -19.3, -14.8], "rev-vdW-DF2": [-23.9, -17.7, -13.5], "optB88-vdW": [-25.6, -19.0, -14.6], "spread": [2.0, 1.6, 1.3]}, "notes_on_the_results": {"doubts": ["A stretch of its way has no located saddle, and a higher one may lie there."]}}, "notes_on_the_results": {"doubts": ["The program warned of the cell with 1 molecule (density in vacuum).", "The program warned of the cell with 2 molecules (density in vacuum).", "The program warned of the cell with 3 molecules (density in vacuum).", "The program warned of the cell with 4 molecules (density in vacuum).", "The program warned of the cell with 6 molecules (density in vacuum).", "The program warned of the cell with 7 molecules (density in vacuum).", "The program warned of the cell with 8 molecules (density in vacuum).", "The program warned of the cell with 9 molecules (density in vacuum).", "The program warned of the cell with 10 molecules (density in vacuum).", "The program warned of the cell with 11 molecules (density in vacuum).", "The program warned of the layer with a hole (density in vacuum)."]}}, "Si₃N₄": {"form": "a layer of CHO₂ from HCOOH, held by O–Si bonds, in place of some of the face's NH₂ (HCOOH + NH₂* → CHO₂* + NH₃)", "molecules_in_the_cell": 5, "molecules_per_nm2": 4.3, "height_Å": 1.8, "bonds_to_the_face": {"O–Si": {"for_each_molecule": 1.0, "mean_Å": 1.68}}, "hydrogen_bonds": {"the face's N–H to its O": {"for_each_molecule": 0.4, "mean_Å": 2.24}}, "share_of_the_face_hidden_from_above": 0.56, "widest_opening_from_above_Å": 4.6, "widest_opening_with_one_missing_Å": 4.5, "face's_protons_left_in_the_cell": {"N–H": 5}, "energy_of_adding_the_first_eV": {"r²SCAN+rVV10": -0.73, "rev-vdW-DF2": -0.67, "optB88-vdW": -0.75, "HSE06-D3(BJ)": -0.67, "ωB97M-V": -0.74, "spread": "0.08 eV (11%)"}, "loss_by_heat": {"equation": "CHO₂* + H* → HCOOH", "doubts": ["Some of these results are doubtful; see the notes after them."], "reaction_energy_with_the_by_product_in_the_gas_eV": {"r²SCAN+rVV10": 3.9, "rev-vdW-DF2": 3.62, "optB88-vdW": 3.76, "HSE06-D3(BJ)": 3.88, "ωB97M-V": 3.97, "spread": "0.35 eV (9%)"}, "vibrations": "calculated", "log10_rate_per_molecule_per_second": {"r²SCAN+rVV10": [-28.0, -19.3, -13.4], "rev-vdW-DF2": [-24.7, -16.7, -11.2], "optB88-vdW": [-26.4, -18.0, -12.4], "HSE06-D3(BJ)": [-27.8, -19.2, -13.3], "ωB97M-V": [-28.8, -20.0, -14.0], "spread": [4.1, 3.3, 2.8]}, "notes_on_the_results": {"doubts": ["Its energy rises all the way to its products, with no transition state.", "The layer is crowded, in that its weakest molecule gains 0.3 eV less than a lone one in r²SCAN+rVV10. Any one molecule's loss can relieve that, so a fast loss may only thin the layer."]}}, "loss_by_H₂": {"equation": "CHO₂* + H₂ → HCOOH + H*", "doubts": ["Some of these results are doubtful; see the notes after them."], "reaction_energy_with_the_by_product_in_the_gas_eV": {"r²SCAN+rVV10": 1.04, "rev-vdW-DF2": 0.92, "optB88-vdW": 1.04, "HSE06-D3(BJ)": 0.92, "ωB97M-V": 1.03, "spread": "0.12 eV (12%)"}, "vibrations": "calculated", "log10_rate_per_molecule_per_second": {"r²SCAN+rVV10": [-19.8, -15.4, -12.4], "rev-vdW-DF2": [-19.2, -14.9, -12.0], "optB88-vdW": [-20.1, -15.6, -12.5], "HSE06-D3(BJ)": [-19.6, -15.2, -12.2], "ωB97M-V": [-22.3, -17.4, -14.0], "spread": [3.1, 2.5, 2.0]}, "notes_on_the_results": {"doubts": ["The layer is crowded, in that its weakest molecule gains 0.3 eV less than a lone one in r²SCAN+rVV10. Any one molecule's loss can relieve that, so a fast loss may only thin the layer."]}}}}, "precursor_on_a_full_layer": {"Si₃N₄": {"cell": "1.16 nm², with 110 atoms in the slab and its layer, 1×1 k-points and a cutoff of 540 eV", "not_searched": ["The clean face's reaction Ru(tmm)(CO)₃ → RuC₇H₆O₃(NH₂)*, with what it took from the face in brackets wasn't searched here."], "whole_molecule": {"held_by": "no bond or hydrogen bond, going by distances", "shortest_distances_Å": {"its C to the face's H": 2.47}, "height_of_its_Ru_above_the_undisturbed_layer's_highest_heavy_atom_Å": 1.7, "bader_charge_of_the_bound_molecule_e": 0.01, "binding_energy_eV": {"r²SCAN+rVV10": -0.63, "rev-vdW-DF2": -0.54, "optB88-vdW": -0.79, "HSE06-D3(BJ)": -0.65, "ωB97M-V": -0.67, "spread": "0.25 eV (40%)"}, "vibrations": "estimated", "desorption": {"log10_prefactor_per_second_at_250_C": 17.6, "log10_rate_constant_per_second": {"r²SCAN+rVV10": [11.4, 12.6, "at once"], "rev-vdW-DF2": [12.5, "at once", "at once"], "optB88-vdW": [9.4, 11.0, 12.0], "HSE06-D3(BJ)": [11.1, 12.4, "at once"], "ωB97M-V": [10.9, 12.2, 13.0], "spread": [3.1, null, null]}}}, "fastest_reaction_by_r²SCAN+rVV10_at_250_C": {"equation": "Ru(tmm)(CO)₃ → Ru(tmm)(CO)₂* + CO", "doubts": ["Some of these results are doubtful; see the notes after them."], "sort": "loss of its CO to the gas", "lengths_at_its_top_Å": {"Ru–C, parting": 2.73, "Ru–N, forming": 2.83}, "reaction_energy_with_the_by_product_in_the_gas_eV": {"r²SCAN+rVV10": 0.89, "rev-vdW-DF2": 0.99, "HSE06-D3(BJ)": 0.82, "ωB97M-V": 0.57}, "vibrations": "estimated", "log10_prefactor_per_second_at_250_C": 13.2, "notes_on_the_results": {"doubts": ["Its saddle wasn't followed down to the reactants and the products."]}}}}, "precursor_on_a_layer_with_one_molecule_missing": {"Si₃N₄": {"cell": "1.16 nm², with 109 atoms in the slab and its layer, 1×1 k-points and a cutoff of 540 eV", "not_searched": ["The clean face's reaction Ru(tmm)(CO)₃ → RuC₇H₆O₃(NH₂)*, with what it took from the face in brackets wasn't searched here."], "whole_molecule": {"held_by": "no bond or hydrogen bond, going by distances", "shortest_distances_Å": {"its O to the face's H": 2.3}, "height_of_its_Ru_above_the_undisturbed_layer's_highest_heavy_atom_Å": 1.3, "bader_charge_of_the_bound_molecule_e": 0.0, "binding_energy_eV": {"r²SCAN+rVV10": -0.66, "rev-vdW-DF2": -0.53, "optB88-vdW": -0.79, "HSE06-D3(BJ)": -0.66, "ωB97M-V": -0.68, "spread": "0.26 eV (39%)"}, "vibrations": "estimated", "desorption": {"log10_prefactor_per_second_at_250_C": 17.6, "log10_rate_constant_per_second": {"r²SCAN+rVV10": [11.0, 12.3, 13.1], "rev-vdW-DF2": [12.5, "at once", "at once"], "optB88-vdW": [9.5, 11.1, 12.1], "HSE06-D3(BJ)": [11.0, 12.3, 13.1], "ωB97M-V": [10.8, 12.1, 12.9], "spread": [3.0, null, null]}}}, "fastest_reaction_by_r²SCAN+rVV10_at_250_C": {"equation": "[CHO₂]* + Ru(tmm)(CO)₃ → [CHO₂]Ru(tmm)(CO)₂* + CO, where the inhibitor's group is in square brackets", "sort": "an attack at a lone pair of the inhibitor's O", "lengths_at_its_top_Å": {"Ru–C, parting": 2.8, "Ru–O, forming": 2.74}, "reaction_energy_with_the_by_product_in_the_gas_eV": {"r²SCAN+rVV10": 0.73, "rev-vdW-DF2": 0.79, "optB88-vdW": 0.57, "HSE06-D3(BJ)": 0.7, "ωB97M-V": 0.52, "spread": "0.27 eV (37%)"}, "desorption_barrier_of_the_by_product_eV": {"r²SCAN+rVV10": 0.23, "rev-vdW-DF2": 0.2, "optB88-vdW": 0.29, "HSE06-D3(BJ)": 0.25, "ωB97M-V": 0.25, "spread": "0.09 eV (39%)"}, "vibrations": "estimated", "log10_prefactor_per_second_at_250_C": 13.4}, "other_reactions": [{"equation": "Ru(tmm)(CO)₃ → Ru(tmm)(CO)₂* + CO", "doubts": ["Some of these results are doubtful; see the notes after them."], "r²SCAN+rVV10": {"reaction_energy_with_the_by_product_in_the_gas_eV": 0.87}, "notes_on_the_results": {"doubts": ["Its saddle wasn't followed down to the reactants and the products."]}}]}}, "comparison": {"about": "These are calculated steps on ideal slabs, and no forecast of whether or where a film grows, even where the methods agree. A rule that we built on such steps called 22 of 50 published cases of selective deposition rightly (44%), where always saying “no selectivity” gets 25. What follows comes from the same states as the rates above. The precursor's uptake is how often an empty site gains it for at least a second. Where the bound molecule stays that long, every collision is assumed to count, less any that a calculated saddle before that state turns back. Otherwise it's the collisions times the chance of its likeliest reaction that leaves its central atom there. It has a range where a product can fall back or carry that atom off, or where the whole molecule, if it ignored its neighbours, would fill most sites but leaves within a second, as the further step that uses that state up takes a second or no time. Where r²SCAN+rVV10 has a by-product leave within that second, its calculated exit is the further step, and gives no range. By our own criterion the inhibitor stays where a lone molecule takes the layer's form within 100 s at 100 Pa, and then can't return to the gas within a second. A form that loses an H to a metal, or an acidic one to a bare metallic nitride's N or a metal's adsorbed O (whose hop to the metal is assumed), stays instead unless it's over 0.2 eV uphill in free energy, with that H adsorbed or gone as H₂ at 0.1 Pa, and always where we lack the H's energy. The layer is then taken to be complete, unless heat removes one of its molecules, or takes one over the top of a scission on a metal (other than a β hydrogen's), within a second, which may only thin it, and the precursor then has no rate. Nor has it where a form that wouldn't last crosses such a top, or loses one of two fragments other than H, sooner than it returns to the gas. Otherwise, where no form stays the surface is taken to be clean, though a few molecules may still break there, and where only another form does, whose layer wasn't calculated, the precursor has no rate. A layer is full by our own cut-off on what a further molecule gains, and a missing molecule's site is as it was before the inhibitor came. Further bonds, cross-links and reactions of a molecule's leftover ligands are left out, and only a few sorts of loss were searched. A form that has given off a by-product is assumed not to return, though on a hydroxylated oxide it might, by taking a neighbouring OH's proton.", "the_inhibitor's_fate": {"TiN(100)": {"r²SCAN+rVV10": ["stays", "stays", "stays"], "rev-vdW-DF2": ["stays", "stays", "stays"], "optB88-vdW": ["stays", "stays", "stays"]}, "Si₃N₄": {"r²SCAN+rVV10": ["stays", "stays", "stays"], "rev-vdW-DF2": ["stays", "stays", "stays"], "optB88-vdW": ["stays", "stays", "stays"], "HSE06-D3(BJ)": ["stays", "stays", "stays"], "ωB97M-V": ["stays", "stays", "stays"]}}, "log10_of_the_precursor's_uptake_on_TiN(100)_over_that_on_Si₃N₄": {"without the inhibitor": {"r²SCAN+rVV10": ["9.8 to 14.6", "7.6 to 13.8", "4.3 to 12.1"], "rev-vdW-DF2": ["6.8 to 14.6", "3.6 to 12.0", "0.9 to 9.7"], "optB88-vdW": ["6.6 to 12.8", "3.6 to 11.2", "0.9 to 9.0"], "spread": [3.2, 4.0, 3.4]}}, "at_250_C": {"the inhibitor": "By r²SCAN+rVV10, on TiN(100) the inhibitor stays, and on Si₃N₄ it stays. On TiN(100) the layer's form lasts only if the H that it loses is carried off.", "without the inhibitor": "By r²SCAN+rVV10, on TiN(100) the precursor is taken up by reacting (Ru(tmm)(CO)₃ → Ru(tmm)(CO)₂* + CO*), at about 10^3 s⁻¹, or at about 10^4 s⁻¹ if the product of another path (Ru(tmm)(CO)₃ → RuC₇H₆O₃*, with new covalent bonds), which can fall back, is used up at once. On Si₃N₄ the precursor is taken up by reacting (Ru(tmm)(CO)₃ → Ru(tmm)(CO)₂* + CO), at about 10^-10 s⁻¹, or at about 10^-5 s⁻¹ if the product of another path (N–H* + Ru(tmm)(CO)₃ → N–Ru(CO)₃(tmm·H)*), which can fall back, is used up at once. Its calculated uptake is at least tenfold faster on TiN(100) by all 3 methods."}}, "run_times": {"about": "Measured hours of all the calculations that this pair draws on, most of which other records share. A card is a GPU.", "programs": ["dft", "dft", "PET-MAD-S 1.6.0", "dft-python", "simple-dftd3 1.7"], "r²SCAN+rVV10": {"core_hours": 1536.77}, "rev-vdW-DF2": {"core_hours": 187.09}, "optB88-vdW": {"core_hours": 211.97}, "HSE06-D3(BJ)": {"core_hours": 45.94, "card_hours": 0.11}, "ωB97M-V": {"core_hours": 111.34, "card_hours": 0.21}, "searches, and other runs": {"core_hours": 798.76, "card_hours": 0.35}}}